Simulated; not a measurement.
{"material": "amorphous Al₅₉Si₂₆Zr₁₅ oxide", "family": "amorphous high-κ oxides", "design": {"base": "Al", "second": "Si", "second_percent": 26, "third": "Zr", "third_percent": 15, "fourth": null, "fourth_percent": 0, "nitrogen": 0}, "nominal_atomic_percent": {"Al": 21.81, "O": 63.03, "Si": 9.61, "Zr": 5.55}, "method": "One cell of this glass, which learned potentials quenched from the melt and DFT then relaxed. One cell's values scatter about the glass's. Springs kept the hot anions from pairing. So fast a quench leaves more disorder than a real glass has, and the composition may really crystallise or unmix. VASP then calculated the cells in r²SCAN+rVV10 at one k-point, without spin. A cell counts as relaxed if no force is over 0.15 eV/Å. A learned potential proposes how the ions follow a strain or a field, and directions in which it slides are pinned. That can leave one cell's modulus a fifth too high. The moduli are Voigt's averages, an upper bound. Neighbours are counted within 1.32 times the cation's usual distance to its three nearest anions, and their means are over the cations. The mean bond length averages each kind of bond's median. The formation energy is from the elements' crystals and molecules, whose runs had their own cutoff and k-meshes, with no correction. The electrons' responses are plain r²SCAN's. The spectrum is of independent electrons on a finer mesh, with the empty bands raised by HSE06's shift. Tauc's line is fitted where α is 30,000 to 200,000 per cm, and no gap is given where it ends well below the cells' lowest transitions. The index is at 633 nm, from ε∞ in a finite field, with that spectrum's dispersion.", "check_against_measurements": {"summary": "Against measurements on dense films and bulk glasses of oxides and oxynitrides, this method's mean error, and its root-mean-square error in a change, were: density 1% low and 5% (45 cases); Young's modulus 18% low and 21% (29 cases); index 1% high and 3% (34 cases); dielectric constant κ 3% low and 37% (76 cases); Tauc gap 13% low and 23% (31 cases, and 1 with no value). Over amorphous materials of all sorts, they were 1% high and 2% for 50 bond lengths, and 1% high and 13% for 53 coordination numbers. No formation energy or thermal conductivity was compared.", "properties": {"density": {"bar": "met", "least_change_taken_as_resolved": "12%"}, "Young's modulus": {"bar": "missed, with an error in a change of 21% (23% among films), against a bar of 11% and 64% for predicting no change", "least_change_taken_as_resolved": "26%"}, "refractive index": {"bar": "missed, with an error in a change of 4.1% among films, against a bar of 3.5% and 19% for predicting no change", "least_change_taken_as_resolved": "7%"}, "dielectric constant κ": {"bar": "missed, with an error in a change of 37% (45% among films), against a bar of 15% and 90% for predicting no change", "least_change_taken_as_resolved": "57%"}, "Tauc gap": {"bar": "missed, with an error in a change of 23%, against a bar of 9% and 39% for predicting no change", "least_change_taken_as_resolved": "26%"}, "mean bond length": {"bar": "missed, with an error in a change of 2.7% among films, against a bar of 2% and 22% for predicting no change", "least_change_taken_as_resolved": "4%"}, "mean coordination number": {"bar": "missed, with an error in a change of 13% (15% among films), against a bar of 10% and 69% for predicting no change", "least_change_taken_as_resolved": "17%"}}}, "atoms_in_the_cell": {"Al": 22, "O": 63, "Si": 10, "Zr": 5}, "density_g_per_cm3": 3.439, "youngs_modulus_gpa": 148.937, "mean_coordination": 4.784, "mean_bond_length_angstrom": 1.837, "formation_energy_ev_per_atom": -3.188, "static_dielectric_constant": 9.332, "refractive_index": 1.735, "tauc_gap_ev": 5.524, "bulk_modulus_gpa": 111.145, "shear_modulus_gpa": 58.33, "electronic_dielectric_constant": 2.956, "hse06_gap_between_levels_at_gamma_ev": 5.288, "failures": [], "structure_from_the_learned_potential": {"cubic_cell_side_angstrom": 10.411, "positions_angstrom": {"Al": [[1.534, 7.825, 3.683], [8.541, 5.752, 0.74], [7.831, 10.243, 10.267], [10.106, 4.981, 4.633], [7.437, 5.373, 6.204], [1.259, 0.308, 0.405], [3.946, 0.831, 7.625], [5.434, 1.279, 4.734], [2.857, 2.575, 1.477], [5.43, 1.369, 10.261], [5.881, 6.976, 4.61], [5.233, 3.678, 6.026], [3.757, 5.979, 6.372], [5.205, 3.016, 2.638], [10.032, 4.464, 7.684], [9.016, 0.768, 2.136], [2.833, 8.158, 7.982], [0.686, 7.553, 6.467], [3.417, 0.301, 2.811], [5.044, 9.156, 10.02], [8.917, 1.177, 4.779], [4.962, 3.893, 9.65]], "O": [[1.102, 3.992, 6.882], [4.048, 10.381, 4.585], [2.895, 0.745, 0.948], [5.593, 5.53, 5.681], [6.678, 3.767, 2.216], [3.658, 4.096, 2.442], [2.664, 1.944, 7.948], [8.977, 4.047, 1.147], [8.959, 8.477, 8.91], [2.266, 6.8, 6.966], [4.485, 7.83, 5.257], [8.829, 9.444, 1.12], [6.213, 8.112, 9.305], [8.724, 4.929, 3.517], [9.104, 4.658, 6.1], [1.984, 8.656, 5.158], [2.052, 6.129, 0.14], [9.235, 1.112, 6.58], [5.039, 1.209, 2.826], [7.611, 6.835, 5.116], [7.087, 6.495, 1.311], [8.636, 10.186, 3.649], [0.357, 0.81, 9.348], [0.032, 8.459, 2.916], [0.19, 1.175, 1.472], [0.966, 8.938, 0.524], [2.51, 2.374, 5.457], [8.618, 2.237, 3.194], [0.456, 4.396, 9.297], [0.261, 1.282, 4.485], [3.584, 9.564, 7.002], [5.763, 5.4, 9.479], [4.83, 8.035, 1.167], [6.81, 3.79, 6.807], [5.238, 3.051, 4.422], [9.619, 8.774, 6.03], [5.015, 6.238, 3.059], [1.129, 8.847, 7.777], [4.621, 2.712, 0.748], [4.607, 0.286, 9.133], [2.663, 9.053, 2.656], [6.023, 2.556, 9.094], [8.591, 5.754, 9.451], [3.365, 8.53, 9.616], [3.78, 4.161, 6.917], [7.288, 6.611, 7.605], [8.272, 1.438, 0.588], [5.12, 1.662, 6.578], [0.28, 6.737, 4.754], [4.52, 6.925, 7.748], [9.814, 6.855, 1.111], [3.27, 4.203, 9.436], [0.827, 3.84, 3.971], [10.021, 6.466, 7.528], [3.159, 5.425, 4.802], [2.387, 6.546, 2.697], [2.413, 1.824, 3.059], [1.512, 3.379, 0.722], [6.183, 10.292, 0.477], [7.901, 0.318, 8.593], [6.58, 8.123, 3.311], [7.157, 1.236, 5.306], [8.994, 3.039, 8.427]], "Si": [[2.438, 3.14, 6.885], [1.869, 4.606, 10.06], [5.959, 7.27, 2.067], [5.886, 6.72, 8.592], [10.041, 8.385, 1.318], [1.4, 2.364, 4.266], [8.765, 6.959, 8.437], [3.527, 9.105, 5.426], [3.491, 5.477, 3.281], [8.22, 3.707, 2.606]], "Zr": [[9.885, 2.623, 10.229], [9.871, 10.063, 7.824], [2.719, 7.777, 0.954], [8.825, 8.266, 4.312], [7.428, 1.928, 7.387]]}}, "structure_relaxed_by_dft": {"cubic_cell_side_angstrom": 10.413, "positions_angstrom": {"Al": [[1.537, 7.829, 3.681], [8.538, 5.747, 0.733], [7.824, 10.253, 10.279], [10.107, 4.989, 4.638], [7.438, 5.376, 6.203], [1.258, 0.308, 0.404], [3.95, 0.829, 7.626], [5.428, 1.277, 4.727], [2.861, 2.567, 1.474], [5.434, 1.375, 10.266], [5.884, 6.983, 4.611], [5.237, 3.674, 6.027], [3.766, 5.98, 6.376], [5.208, 3.024, 2.636], [10.032, 4.458, 7.686], [9.017, 0.769, 2.14], [2.841, 8.157, 7.987], [0.695, 7.558, 6.475], [3.412, 0.297, 2.808], [5.047, 9.163, 10.024], [8.913, 1.166, 4.786], [4.964, 3.895, 9.656]], "O": [[1.101, 3.993, 6.883], [4.039, 10.391, 4.585], [2.894, 0.737, 0.949], [5.595, 5.536, 5.687], [6.683, 3.77, 2.212], [3.652, 4.093, 2.445], [2.659, 1.937, 7.937], [8.982, 4.049, 1.154], [8.976, 8.467, 8.917], [2.274, 6.802, 6.969], [4.49, 7.84, 5.252], [8.828, 9.446, 1.112], [6.221, 8.122, 9.309], [8.721, 4.934, 3.528], [9.108, 4.666, 6.103], [1.978, 8.657, 5.162], [2.056, 6.128, 0.137], [9.229, 1.117, 6.585], [5.028, 1.218, 2.827], [7.612, 6.848, 5.127], [7.088, 6.494, 1.305], [8.648, 10.179, 3.644], [0.355, 0.812, 9.352], [0.032, 8.447, 2.907], [0.189, 1.171, 1.474], [0.963, 8.943, 0.526], [2.514, 2.387, 5.445], [8.617, 2.236, 3.2], [0.454, 4.398, 9.3], [0.258, 1.285, 4.494], [3.588, 9.566, 7.005], [5.753, 5.408, 9.486], [4.825, 8.033, 1.162], [6.82, 3.787, 6.795], [5.249, 3.056, 4.421], [9.629, 8.775, 6.047], [5.015, 6.235, 3.058], [1.138, 8.848, 7.785], [4.62, 2.716, 0.748], [4.617, 0.291, 9.131], [2.664, 9.051, 2.666], [6.022, 2.561, 9.095], [8.592, 5.736, 9.445], [3.371, 8.539, 9.618], [3.783, 4.166, 6.915], [7.293, 6.61, 7.609], [8.27, 1.442, 0.595], [5.113, 1.674, 6.575], [0.28, 6.744, 4.76], [4.527, 6.936, 7.744], [9.814, 6.849, 1.093], [3.27, 4.189, 9.43], [0.822, 3.849, 3.963], [10.035, 6.461, 7.528], [3.161, 5.437, 4.806], [2.384, 6.548, 2.694], [2.402, 1.819, 3.052], [1.513, 3.373, 0.72], [6.176, 10.298, 0.489], [7.907, 0.309, 8.6], [6.576, 8.126, 3.308], [7.148, 1.208, 5.308], [8.997, 3.039, 8.43]], "Si": [[2.439, 3.145, 6.881], [1.87, 4.603, 10.059], [5.957, 7.27, 2.063], [5.893, 6.729, 8.595], [10.035, 8.382, 1.308], [1.395, 2.368, 4.258], [8.777, 6.95, 8.439], [3.525, 9.11, 5.427], [3.487, 5.479, 3.281], [8.224, 3.709, 2.613]], "Zr": [[9.887, 2.631, 10.234], [9.875, 10.062, 7.833], [2.714, 7.785, 0.949], [8.84, 8.265, 4.328], [7.419, 1.923, 7.387]]}}, "run_times": ["melt and quench on the learned potential PET-MAD-S 1.6 (with VASP's single points, to correct its pressure), 6 runs (100 to 103 atoms): 5,794 to 6,990 s each on 4 vCPUs (AMD EPYC, Intel Xeon).", "r²SCAN+rVV10 relaxation in VASP, 6 runs (100 to 103 atoms): 256 to 338 s each on 16 vCPUs (AMD EPYC, Intel Xeon).", "r²SCAN response to a field in VASP, 4 runs (100 to 103 atoms): 461 to 1,028 s each on 16 vCPUs (AMD EPYC, Intel Xeon).", "r²SCAN+rVV10 force constants in VASP, 4 runs (100 to 103 atoms): 393 to 672 s each on 16 vCPUs (AMD EPYC).", "r²SCAN+rVV10 elastic constants in VASP, 6 runs (100 to 103 atoms): 637 to 1,025 s each on 16 vCPUs (AMD EPYC, Intel Xeon).", "HSE06 levels in VASP, 4 runs (100 to 103 atoms): 137 to 167 s each on 16 vCPUs (AMD EPYC).", "r²SCAN optical spectrum in VASP, 4 runs (100 to 103 atoms): 343 to 718 s each on 16 vCPUs (AMD EPYC, Intel Xeon)."]}